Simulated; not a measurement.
{"formula": "NaScCrCl6", "space_group": "C2/c", "property": "magnetic ground state among collinear orders", "method": {"name": "r²SCAN+U+rVV10 (U = 1 eV on Cr)", "program": "dft", "known_error": "On oxides and halides with a U in our tests, it told rightly whether a magnet has a net moment or is an antiferromagnet in 158 of 184, missed measured ordered moments by 0.3 μB on average, and gave an order to 10 of 11 that really have none. Its competing phases and elements may have used any of our builds. Put on one zero, their energies agreed within 0.13 meV per atom in nine of ten, but about one magnetic run in fifty ended in another state."}, "notes": ["The moments are spins alone, and a site's is that within a sphere whose radius is about 0.4 of its atom's shortest bond.", "In our tests on five chlorides and bromides, the gap in r²SCAN with a U was up to 1.5 eV too narrow.", "With a U, an order of the d orbitals can distort a crystal far more than it really does."], "caution": "Some of these results are doubtful; see the notes after them.", "values": {"magnetic_order": "ferromagnetic", "kind_of_order_is_decided_in_this_method": false, "net_moment_μB_per_formula_unit": 4.0, "magnetisation_T": 0.22, "site_moments_μB": {"Cr": 3.46}, "list_of_orders": [{"order": "spins opposed in half of the Cr–Cr pairs at 6.32 Å, half at 6.99 Å and none at 7.05 Å", "energy_meV_per_magnetic_atom": 0.0}, {"order": "spins opposed in half of the Cr–Cr pairs at 6.32 Å, none at 6.99 Å and half at 7.05 Å", "energy_meV_per_magnetic_atom": 0.0}, {"order": "parallel spins", "energy_meV_per_magnetic_atom": 0}, {"order": "spins opposed in none of the Cr–Cr pairs at 6.32 Å, half at 6.99 Å and half at 7.05 Å", "energy_meV_per_magnetic_atom": 0.0}, {"order": "spins opposed in all of the Cr–Cr pairs at 6.32 Å, all at 6.99 Å and none at 7.05 Å", "energy_meV_per_magnetic_atom": 0.5}]}, "structure": {"cell": {"a": 6.563, "b": 10.814, "c": 12.074, "beta": 92.14}, "sites": [["Na", "4a", 0, 0, 0], ["Sc", "4e", 0, 0.3294, 0.25], ["Cr", "4e", 0, 0.6683, 0.25], ["Cl", "8f", 0.1371, 0.4944, 0.8677], ["Cl", "8f", 0.1641, 0.1805, 0.3743], ["Cl", "8f", 0.1794, 0.1754, 0.8601]], "relaxed_in": "r²SCAN+U+rVV10 (U = 1 eV on Cr)", "starting_structure": "a calculated one from the Alexandria database"}, "ground_state": {"method": "r²SCAN+U+rVV10", "program": "dft", "energy_above_hull_meV_per_atom": 4}, "notes_on_the_results": {"notes": ["By their coarse meshes of k-points, the list's energies can be several meV off.", "The lowest orders that were compared lie within 1 meV per magnetic atom of each other, so in this method the crystal would order only below about 10 K, if at all, unless other pairs of spins couple more strongly.", "The crystal's relaxation began in space group P-31c with 18 atoms in the primitive cell, and didn't keep that symmetry.", "The magnetic order is undecided, since the lowest states are too close to rank with confidence. One of them has opposed spins and no net moment, and the values are for another.", "This is the lowest state found from ten collinear starts. The list's distances and energies, per Cr, are from rougher runs with fewer k-points, on the structure relaxed from parallel spins. The list leaves out further states, from 0.0 up.", "The electrons with a U may settle in several states, and this is the lowest that a search found in this cell. The orbitals with a U have less symmetry than the starting structure, and the atoms were free to follow. A run that starts from free atoms' orbitals, with high parallel spins, ends instead in a metal. That lies 25 meV per atom above the lowest state that a search of the orbitals finds, with both on a starting guess that a learned potential had relaxed and DFT hadn't."]}}